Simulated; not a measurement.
{"formula": "Ba4BiSe2", "space_group": "I4_1/amd", "property": "electric field gradients and quadrupole couplings", "method": {"name": "r²SCAN+rVV10", "program": "dft", "known_error": "In our tests on 74 crystals, none a known magnet or with a U, 83 quadrupole couplings lay typically 10% from the measured ones, but small ones can be far off, and in four salts with nearly degenerate d orbitals Fe's Mössbauer splittings were mostly 1.6 to 3 times too large."}, "notes": ["The gradients are for atoms at rest. Vzz is the tensor's principal value of largest size. A coupling is the size of eQVzz/h, for the isotope's tabulated quadrupole moment Q (Stone, IAEA, INDC(NDS)-0833, 2021, and for Bi arXiv:2503.19488). The gradients are calculated with harder PAW data than usual, which can change the gradients at elements other than Bi by about a tenth.", "Spin–orbit coupling is left out, which can move the gradients at and beside Bi. In our tests it moved some heavy elements' by next to nothing, and Bi's in Bi₂Se₃ by over half.", "The gradients are those of the magnetic state, whose order, uneven filling of the orbitals or slight distortion can give a site a gradient or an asymmetry that the structure's symmetry forbids. Where it makes a site's atoms differ, the largest is given. An NQR line leaves out the hyperfine field of that order, which would split it."], "caution": "Some of these results are doubtful; see the notes after them.", "structure": {"origin_choice": 2, "cell": {"a": 10.62, "c": 10.361}, "sites": [["Ba", "16h", 0, 0.0691, 0.1982], ["Bi", "4a", 0, 0.75, 0.125], ["Se", "8d", 0, 0, 0.5]], "relaxed_in": "r²SCAN+rVV10", "starting_structure": "a calculated one from the Alexandria database"}, "values": {"sites": {"Ba": {"Vzz_1e21_V_per_m2": -2.2, "asymmetry": 0.49, "isotope": "137Ba", "quadrupole_coupling_size_MHz": 12.6, "highest_NQR_line_MHz": 6.54}, "Bi": {"Vzz_1e21_V_per_m2": 4.38, "asymmetry": 0.0, "Vzz_axis": "along c", "isotope": "209Bi", "quadrupole_coupling_size_MHz": 44.7, "highest_NQR_line_MHz": 7.46}, "Se": {"Vzz_1e21_V_per_m2": -3.51, "asymmetry": 0.1}}}, "ground_state": {"method": "r²SCAN+rVV10", "program": "dft", "energy_above_hull_meV_per_atom": 104, "magnetic_order": "ferromagnetic"}, "notes_on_the_results": {"notes": ["By Löwdin's projections, Bi's p orbital along the axis of Vzz holds 1.32 electrons, and the two across it 1.32 each on average. These counts move charge from anions to cations, so they compare only between sites with like neighbours, and to about 0.03 electron. In our tests an imbalance of under 0.2 electron followed the gradient poorly.", "At Ba and Se, a coarser mesh of k-points may change the gradient by up to a quarter, or by 0.04 × 10²¹ V/m² where it is small.", "The remaining notes are on the crystal's structure and ground state.", "DFT often gives a metal weak moments that the real one lacks, so this one's may not be real."]}, "run_times": {"this_property": ["r²SCAN+rVV10 single point with electric field gradients, 2 runs (14 atoms, spin-polarised, 800 eV cutoff): 2.4 min (192 k-points) and 3.1 min (7×7×7 k-mesh) on 16 vCPUs (Intel Xeon).", "r²SCAN+rVV10 single point (14 atoms, 192 k-points, spin-polarised): 80 s on 16 vCPUs (Intel Xeon).", "Together these used 1.8 vCPU-hours."]}}